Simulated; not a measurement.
{"formula": "CaCuIn2", "space_group": "Cmcm", "property": "plasma frequency and Fermi velocity", "method": {"name": "r²SCAN", "program": "The DFT code and BoltzTraP2 26.3.1", "known_error": "In our tests on 28 metals, its plasma frequencies missed the measured ones by 13% in the median and were mostly too high, most of all in the magnets Fe and FeSn, at 1.7 and 2.6 times the measured."}, "notes": ["BoltzTraP2 interpolated the bands from 505 irreducible k-points. The sums over the Fermi surface are at 300 K, without spin–orbit coupling. The plasma frequency is Drude's, unscreened. All electrons are taken to have one mean free path λ, which isn't calculated. Correlations that make electrons heavier are left out."], "values": {"plasma_frequency_eV": 4.5, "rms_fermi_velocity_1e5_m_per_s": 7.7, "resistivity_times_mean_free_path_1e-16_ohm_m2": 19.9, "lowest_plasma_frequency_eV": 4.07, "highest_plasma_frequency_eV": 5.05, "resistivity_times_mean_free_path_along_best_axis_1e-16_ohm_m2": 16.3, "resistivity_times_mean_free_path_along_worst_axis_1e-16_ohm_m2": 23.6}, "structure": {"cell": {"a": 4.419, "b": 10.781, "c": 7.427}, "sites": [["Ca", "4c", 0, 0.0667, 0.25], ["Cu", "4c", 0, 0.7841, 0.25], ["In", "8f", 0, 0.3556, 0.0516]], "relaxed_in": "r²SCAN", "starting_structure": "a measured one from the Crystallography Open Database"}, "ground_state": {"method": "r²SCAN", "program": "dft", "energy_above_hull_meV_per_atom": 39, "magnetic_order": "none"}, "notes_on_the_results": {"notes": ["The plasma frequency is 5.05 eV along a, 4.32 along b and 4.07 along c, with a root mean square of 4.50.", "The resistivity times λ is 16.3 × 10⁻¹⁶ Ω m² along a, 21.4 along b and 23.6 along c, with a harmonic mean of 19.9."]}, "run_times": {"this_property": ["r²SCAN single point with band energies (8 atoms, 240 k-points, bands at 90 k-points): 14 s on 4 vCPUs (AMD EPYC).", "r²SCAN single point with band energies, 4 runs (8 atoms, 240 k-points): from 7 s (bands at 228 k-points) to 15 s (bands at 320 k-points) on 16 vCPUs, summing to 45 s.", "BoltzTraP2, band interpolation and Boltzmann transport, 3 runs (8 atoms): from 6 s (4 bands, 90 irreducible k-points) to 7 s (5 bands, 505 irreducible k-points) on 4 vCPUs (AMD EPYC), summing to 19 s.", "Together these used 14 vCPU-minutes."]}}